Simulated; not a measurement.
{"formula": "SrSe2", "space_group": "C2/c", "property": "spin–orbit splittings at the band edges", "method": {"name": "r²SCAN with spin–orbit coupling", "program": "dft", "known_error": "In our tests on 11 semiconductors with no atom heavier than tellurium, r²SCAN's split-off energies were typically 5% under the measured ones (in Carrier and Wei, arXiv:cond-mat/0403409), while its gaps are usually too narrow, and its spin splittings have had only one test against measurement (Sakano et al., arXiv:1205.3005)."}, "notes": ["The bands, and so the gap, were made self-consistent with spin–orbit coupling, with no atom moved.", "The crystal has an inversion, which with time reversal keeps every level twofold, so no band's spins are split.", "Coordinates of k are in the reciprocal axes of the conventional cell."], "caution": "The crystal's structure or ground state is in some doubt; see the notes after the results.", "structure": {"cell": {"a": 9.568, "b": 4.716, "c": 8.766, "beta": 119.12}, "sites": [["Sr", "4e", 0, 0.1253, 0.25], ["Se", "8f", 0.156, 0.3774, 0.0311]], "relaxed_in": "r²SCAN+rVV10", "starting_structure": "a calculated one from the Alexandria database"}, "values": {"r²SCAN_gap_without_the_coupling_eV": 0.85, "r²SCAN_gap_with_the_coupling_eV": 0.82, "valence_top_at": "zone-boundary point k = (0.5, 0.5, −0.5)", "conduction_bottom_at": "zone-boundary point k = (1, 0, 0)", "valence_spin_splitting_meV": 0, "valence_spin_splitting_coefficient_α_eV_Å": 0, "conduction_spin_splitting_meV": 0, "conduction_spin_splitting_coefficient_α_eV_Å": 0}, "ground_state": {"method": "r²SCAN+rVV10", "program": "dft", "energy_above_hull_meV_per_atom": 33, "magnetic_order": "none"}, "notes_on_the_results": {"notes": ["Without the coupling, neither edge is a threefold level that lies clear of the other bands, so no split-off energy is given.", "The remaining notes are on the crystal's structure and ground state.", "Another structure of this formula, one built by analogy in space group I4/mcm, lies 27 meV per atom below the crystal.", "At its size, the gap in r²SCAN+rVV10 is typically 20 to 40% too narrow, by our tests, and can be under half the real one."]}, "run_times": {"this_property": ["r²SCAN single point, 2 runs (6 atoms): 5 s (60 k-points) and 10 s (240 k-points) on 4 vCPUs (AMD EPYC).", "r²SCAN single point with band energies (6 atoms, 144 k-points, bands at 219 k-points): 11 s on 16 vCPUs (AMD EPYC).", "r²SCAN single point with band energies, 2 runs (6 atoms, 144 k-points): 8 s (bands at 15 k-points) and 10 s (bands at 38 k-points) on 4 vCPUs (AMD EPYC).", "r²SCAN+SOC single point with band energies (6 atoms, 108 k-points, with a search for the band edges over many further k-points): 11 s on 16 vCPUs (AMD EPYC).", "Together these used 8.1 vCPU-minutes."]}}